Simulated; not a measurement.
{"material": "amorphous La₀.₈Si₀.₂O₁.₆ on Si", "family": "amorphous insulators on silicon, germanium and other cubic channels", "design": {"channel": "Si", "host": "La", "guest": "Si", "share": 0.2, "nitrogen": 0}, "what": "one periodic stack of amorphous La₀.₈Si₀.₂O₁.₆ and Si(001), with two interfaces", "formula": "La32O80Si96", "method": "A stack is periodic, with two abrupt interfaces on Si(001), and has no native oxide, interlayer, hydrogen or fixed charge. The insulator has just enough extra anions to take the electrons of the faces' cut bonds. The insulator was melted and quenched between the faces by the learned potential PET-MAD, with every mass set to 25 u, under restraints that keep the channel whole, its back bonds free of anions, the anions apart and the film unpolarised. Then r²SCAN relaxed it for up to about eight steps at one k-point, with the channel's inner planes held, and lined up the two sides by the potentials at their atoms. The insulator's edges are medians over 6 cells of the glass alone, which PET-MAD quenched and r²SCAN relaxed. They are from PBE0 with 1/ε∞ of exact exchange, in one snapshot of PET-MAD's zero-point and 300 K vibrations. The channel's edges are HSE06's at r²SCAN's lattice, with the valence edge raised as spin–orbit coupling raises r²SCAN's. The code is our DFT code, but for the channel's lattice and spin–orbit shift and the glass's ε∞, which are VASP's.", "check_against_measurements": {"summary": "This method failed its check, against internal photoemission from one group on 12 channels and photoemission from seven groups on silicon. Between channels, a change in the insulator's conduction edge over the channel's valence edge was 0.68 eV off (root mean square), where 0.5 was allowed and predicting no change gives 0.70. A change of insulator was 0.69 eV off for electrons, against 0.64, and 0.87 for holes, against 0.92. Without silica, both were about twice as far off as predicting no change. Against internal photoemission, the conduction edges of insulators other than silica lay 0.5 eV too low on silicon, on average, and 0.5 eV too high on germanium. Barriers for holes were 0.7 eV too high on average, and Al₂O₃'s and HfO₂'s on silicon 0.9 to 2.3 eV too high. Nine of the alloy channels weren't compared, SiGe among them. The channel's gap, which the barrier for electrons subtracts, is unchecked, as are the density, the permittivity and the bonds.", "properties": {}}, "caveats": ["The potential feels no long-range field, and it sets where the ions near the interface end up, and so the interface's dipole. Melting eight pairs again in r²SCAN moved their mean barriers by up to 0.7 eV, and the standard errors leave that out.", "A stack has a gap if r²SCAN gives it over 0.3 eV at its one k-point. The others are averaged in, and the mean is unsound if they are the majority.", "By our own rule, a cell is partly crystallised if its cations' strongest Bragg peak is over half a perfect crystal's. Glassy ones have 0.15 to 0.4 of it, and some lie between.", "The hybrid's gaps of these glasses can miss those of real films by about 2 eV either way. Silica's is 9.9 eV against a measured 8.9 (Afanas'ev and Stesmans, 2000)."], "against_photoemission": "This very pair wasn't compared. In the check's AlLaO₃ on Si, the insulator's conduction edge over the channel's valence edge is within 0.1 eV of one group's measured value, and the barrier for holes is 0.36 eV above what follows from that group's gap of the insulator. In the check's LaLuO₃ on Si, the insulator's conduction edge over the channel's valence edge is 0.12 eV below one group's measured value, and the barrier for holes is 0.21 eV above what follows from that group's gap of the insulator. In the check's LaScO₃ on Si, the insulator's conduction edge over the channel's valence edge is 0.18 eV below one group's measured value, and the barrier for holes is within 0.1 eV of what follows from that group's gap of the insulator. This design may miss by another amount.", "this_stack": {"electron_barrier_ev": 1.773, "hole_barrier_ev": 2.947, "r2scan_gap_at_one_k_point_ev": 1.211}, "mean_of_all_stacks": {"electron_barrier_ev": 2.371, "hole_barrier_ev": 2.349, "percent_with_a_gap": 80.0}, "partly_crystallised": false, "strongest_bragg_peak_of_the_cations": 0.216, "mean_atom_of_the_channel_faces": {"bonds_to_insulator_anions": 2.0, "bonds_to_insulator_cations": 0.0, "bonds_along_the_face": 0.0, "share_with_under_four_bonds": 0.0}, "largest_force_left_ev_angstrom": 0.391, "quench_ps": 13.8, "structure_from_learned_potential": {"lattice_angstrom": [[10.88, 0.0, 0.0], [0.0, 10.88, 0.0], [0.0, 0.0, 31.848]], "sites_fractional": [["Si", 0.9927, 0.9823, 0.4298], ["Si", 0.2802, 0.2695, 0.4292], ["Si", 0.9713, 0.473, 0.4332], ["Si", 0.2679, 0.7645, 0.4251], ["Si", 0.4707, 0.9848, 0.4201], ["Si", 0.7762, 0.2471, 0.4321], ["Si", 0.4966, 0.4779, 0.4281], ["Si", 0.7748, 0.7812, 0.4281], ["Si", 0.1252, 0.376, 0.3896], ["Si", 0.3693, 0.1305, 0.3807], ["Si", 0.1236, 0.8706, 0.3842], ["Si", 0.3831, 0.6208, 0.3861], ["Si", 0.6343, 0.3627, 0.3875], ["Si", 0.8858, 0.1223, 0.3853], ["Si", 0.629, 0.8791, 0.3839], ["Si", 0.8723, 0.6211, 0.3887], ["Si", 0.0055, 0.252, 0.343], ["Si", 0.2443, 0.9993, 0.3408], ["Si", 0.997, 0.7446, 0.3429], ["Si", 0.2492, 0.5005, 0.3438], ["Si", 0.5044, 0.2514, 0.3414], ["Si", 0.7534, 0.005, 0.3417], ["Si", 0.5028, 0.7493, 0.3423], ["Si", 0.748, 0.4987, 0.3436], ["Si", 0.125, 0.125, 0.2989], ["Si", 0.375, 0.375, 0.2989], ["Si", 0.125, 0.625, 0.2989], ["Si", 0.375, 0.875, 0.2989], ["Si", 0.625, 0.125, 0.2989], ["Si", 0.875, 0.375, 0.2989], ["Si", 0.625, 0.625, 0.2989], ["Si", 0.875, 0.875, 0.2989], ["Si", 0.0, 0.0, 0.2562], ["Si", 0.25, 0.25, 0.2562], ["Si", 0.0, 0.5, 0.2562], ["Si", 0.25, 0.75, 0.2562], ["Si", 0.5, 0.0, 0.2562], ["Si", 0.75, 0.25, 0.2562], ["Si", 0.5, 0.5, 0.2562], ["Si", 0.75, 0.75, 0.2562], ["Si", 0.125, 0.375, 0.2135], ["Si", 0.375, 0.125, 0.2135], ["Si", 0.125, 0.875, 0.2135], ["Si", 0.375, 0.625, 0.2135], ["Si", 0.625, 0.375, 0.2135], ["Si", 0.875, 0.125, 0.2135], ["Si", 0.625, 0.875, 0.2135], ["Si", 0.875, 0.625, 0.2135], ["Si", 0.0, 0.25, 0.1708], ["Si", 0.25, 0.0, 0.1708], ["Si", 0.0, 0.75, 0.1708], ["Si", 0.25, 0.5, 0.1708], ["Si", 0.5, 0.25, 0.1708], ["Si", 0.75, 0.0, 0.1708], ["Si", 0.5, 0.75, 0.1708], ["Si", 0.75, 0.5, 0.1708], ["Si", 0.125, 0.125, 0.1281], ["Si", 0.375, 0.375, 0.1281], ["Si", 0.125, 0.625, 0.1281], ["Si", 0.375, 0.875, 0.1281], ["Si", 0.625, 0.125, 0.1281], ["Si", 0.875, 0.375, 0.1281], ["Si", 0.625, 0.625, 0.1281], ["Si", 0.875, 0.875, 0.1281], ["Si", 0.0011, 0.0004, 0.083], ["Si", 0.2479, 0.2526, 0.0847], ["Si", 0.999, 0.5013, 0.0859], ["Si", 0.2517, 0.7505, 0.0849], ["Si", 0.4997, 0.0008, 0.0857], ["Si", 0.7557, 0.2439, 0.0858], ["Si", 0.4989, 0.5015, 0.0846], ["Si", 0.751, 0.7486, 0.0848], ["Si", 0.1227, 0.3796, 0.0424], ["Si", 0.3765, 0.1297, 0.043], ["Si", 0.1299, 0.8757, 0.0407], ["Si", 0.376, 0.6268, 0.0404], ["Si", 0.6283, 0.3709, 0.0461], ["Si", 0.8781, 0.1247, 0.0384], ["Si", 0.6247, 0.8739, 0.0431], ["Si", 0.8773, 0.625, 0.0416], ["Si", 0.9784, 0.2817, 0.998], ["Si", 0.2746, 0.989, 0.9999], ["Si", 0.0277, 0.7274, 0.9994], ["Si", 0.2317, 0.5185, 0.999], ["Si", 0.5288, 0.2299, 0.0029], ["Si", 0.7286, 0.0133, 0.9993], ["Si", 0.4805, 0.7753, 0.9987], ["Si", 0.7618, 0.4773, 0.0032], ["La", 0.6835, 0.069, 0.7089], ["La", 0.3336, 0.2924, 0.7276], ["O", 0.91, 0.2386, 0.5785], ["O", 0.1716, 0.1126, 0.5587], ["O", 0.3833, 0.3784, 0.4423], ["O", 0.8699, 0.384, 0.985], ["O", 0.4976, 0.2818, 0.9545], ["O", 0.2135, 0.7319, 0.4705], ["O", 0.0378, 0.257, 0.9523], ["O", 0.6836, 0.035, 0.8148], ["O", 0.0312, 0.7642, 0.6173], ["La", 0.7894, 0.0435, 0.8829], ["O", 0.3699, 0.9339, 0.6214], ["La", 0.0913, 0.1139, 0.8351], ["O", 0.6181, 0.5847, 0.8658], ["O", 0.6843, 0.5297, 0.9637], ["La", 0.4825, 0.5338, 0.8114], ["O", 0.8787, 0.8861, 0.4429], ["O", 0.5521, 0.5168, 0.4735], ["O", 0.8052, 0.8234, 0.875], ["O", 0.8436, 0.2286, 0.7124], ["O", 0.4239, 0.2858, 0.5859], ["La", 0.8018, 0.8358, 0.6101], ["O", 0.6835, 0.4839, 0.7716], ["O", 0.7185, 0.2698, 0.9105], ["La", 0.4466, 0.1672, 0.8222], ["O", 0.1218, 0.3213, 0.8688], ["La", 0.7612, 0.7282, 0.9379], ["Si", 0.365, 0.9795, 0.6706], ["O", 0.3785, 0.8827, 0.9856], ["Si", 0.5929, 0.9247, 0.7983], ["Si", 0.8291, 0.1293, 0.5993], ["La", 0.7341, 0.7057, 0.7155], ["O", 0.5841, 0.4964, 0.5626], ["O", 0.4492, 0.6361, 0.6394], ["La", 0.0279, 0.8068, 0.8842], ["O", 0.706, 0.8678, 0.673], ["O", 0.8782, 0.9793, 0.7416], ["La", 0.3949, 0.9423, 0.9029], ["Si", 0.5743, 0.2449, 0.9096], ["O", 0.3375, 0.4085, 0.6613], ["O", 0.5263, 0.7369, 0.9514], ["O", 0.3523, 0.5944, 0.8706], ["O", 0.2301, 0.8412, 0.5533], ["O", 0.5733, 0.2862, 0.7357], ["O", 0.9687, 0.7837, 0.9575], ["La", 0.3031, 0.6043, 0.6931], ["O", 0.4808, 0.9699, 0.5435], ["O", 0.24, 0.0649, 0.6729], ["O", 0.0129, 0.9018, 0.8101], ["O", 0.7575, 0.9525, 0.9545], ["Si", 0.971, 0.873, 0.7619], ["O", 0.2475, 0.2119, 0.475], ["La", 0.1357, 0.6299, 0.5285], ["O", 0.7273, 0.1928, 0.6318], ["Si", 0.9708, 0.6258, 0.6161], ["Si", 0.2611, 0.6848, 0.8443], ["O", 0.7379, 0.1679, 0.4727], ["O", 0.9007, 0.7387, 0.7577], ["O", 0.6228, 0.1189, 0.9912], ["La", 0.2827, 0.9908, 0.5032], ["O", 0.3675, 0.8789, 0.4354], ["O", 0.6879, 0.465, 0.6888], ["O", 0.0983, 0.8906, 0.7344], ["La", 0.1306, 0.4404, 0.8036], ["O", 0.6452, 0.7877, 0.7854], ["O", 0.6609, 0.7681, 0.5607], ["O", 0.3573, 0.8586, 0.7003], ["O", 0.0397, 0.2468, 0.774], ["O", 0.2942, 0.4549, 0.9583], ["O", 0.3636, 0.3562, 0.798], ["O", 0.3354, 0.5901, 0.5474], ["O", 0.1734, 0.3896, 0.5422], ["O", 0.7093, 0.7558, 0.4731], ["O", 0.298, 0.1109, 0.8705], ["O", 0.4835, 0.0734, 0.6732], ["La", 0.3042, 0.9011, 0.7694], ["O", 0.2793, 0.1097, 0.7757], ["La", 0.1424, 0.9541, 0.6068], ["O", 0.5481, 0.1034, 0.8961], ["O", 0.9112, 0.6202, 0.5683], ["La", 0.5305, 0.449, 0.6292], ["La", 0.2381, 0.2565, 0.9245], ["O", 0.4816, 0.514, 0.729], ["La", 0.4382, 0.7557, 0.5771], ["O", 0.3192, 0.6853, 0.7964], ["La", 0.9145, 0.3811, 0.8957], ["La", 0.5189, 0.1005, 0.5981], ["La", 0.0408, 0.115, 0.7139], ["La", 0.7245, 0.594, 0.5226], ["O", 0.0047, 0.0092, 0.8894], ["O", 0.0105, 0.5265, 0.4783], ["O", 0.0623, 0.5121, 0.6259], ["La", 0.7983, 0.6435, 0.8293], ["O", 0.8757, 0.3576, 0.4477], ["O", 0.2504, 0.0492, 0.9541], ["O", 0.0588, 0.2652, 0.6627], ["O", 0.9136, 0.4536, 0.8197], ["O", 0.1296, 0.6227, 0.9845], ["Si", 0.6083, 0.431, 0.7306], ["La", 0.6661, 0.9732, 0.5014], ["La", 0.0506, 0.239, 0.5137], ["O", 0.5285, 0.9885, 0.7567], ["O", 0.8823, 0.594, 0.8958], ["La", 0.4078, 0.4101, 0.5232], ["O", 0.8893, 0.2042, 0.8471], ["O", 0.9175, 0.0276, 0.623], ["La", 0.8796, 0.3615, 0.6565], ["O", 0.4741, 0.9208, 0.831], ["O", 0.0551, 0.0362, 0.4722], ["O", 0.1223, 0.6323, 0.8427], ["O", 0.4975, 0.0456, 0.4654], ["O", 0.7387, 0.0422, 0.5697], ["La", 0.829, 0.2876, 0.7864], ["O", 0.2125, 0.4639, 0.735], ["La", 0.4931, 0.5272, 0.9237], ["O", 0.252, 0.8221, 0.8647], ["O", 0.4972, 0.3339, 0.8773], ["O", 0.8536, 0.6299, 0.6492], ["La", 0.1988, 0.3239, 0.6116]]}, "structure_after_r2scan": {"lattice_angstrom": [[10.88, 0.0, 0.0], [0.0, 10.88, 0.0], [0.0, 0.0, 31.848]], "sites_fractional": [["Si", 0.987, 0.9812, 0.4275], ["Si", 0.2725, 0.2706, 0.4277], ["Si", 0.9603, 0.4742, 0.4327], ["Si", 0.2632, 0.7589, 0.4236], ["Si", 0.4602, 0.9826, 0.4189], ["Si", 0.7726, 0.2417, 0.4294], ["Si", 0.4916, 0.4751, 0.4266], ["Si", 0.77, 0.7806, 0.4263], ["Si", 0.12, 0.3804, 0.3897], ["Si", 0.3619, 0.1289, 0.3796], ["Si", 0.1211, 0.8684, 0.3836], ["Si", 0.3826, 0.6202, 0.3851], ["Si", 0.6305, 0.3603, 0.3871], ["Si", 0.8831, 0.1202, 0.3829], ["Si", 0.6238, 0.88, 0.3836], ["Si", 0.8669, 0.6206, 0.3873], ["Si", 0.0045, 0.2527, 0.3425], ["Si", 0.2408, 0.9963, 0.3399], ["Si", 0.9952, 0.7431, 0.3422], ["Si", 0.2482, 0.5, 0.3433], ["Si", 0.5012, 0.2488, 0.3411], ["Si", 0.7504, 0.0026, 0.3409], ["Si", 0.5016, 0.7487, 0.3416], ["Si", 0.7449, 0.4959, 0.3428], ["Si", 0.125, 0.125, 0.2989], ["Si", 0.375, 0.375, 0.2989], ["Si", 0.125, 0.625, 0.2989], ["Si", 0.375, 0.875, 0.2989], ["Si", 0.625, 0.125, 0.2989], ["Si", 0.875, 0.375, 0.2989], ["Si", 0.625, 0.625, 0.2989], ["Si", 0.875, 0.875, 0.2989], ["Si", 0.0, 0.0, 0.2562], ["Si", 0.25, 0.25, 0.2562], ["Si", 0.0, 0.5, 0.2562], ["Si", 0.25, 0.75, 0.2562], ["Si", 0.5, 0.0, 0.2562], ["Si", 0.75, 0.25, 0.2562], ["Si", 0.5, 0.5, 0.2562], ["Si", 0.75, 0.75, 0.2562], ["Si", 0.125, 0.375, 0.2135], ["Si", 0.375, 0.125, 0.2135], ["Si", 0.125, 0.875, 0.2135], ["Si", 0.375, 0.625, 0.2135], ["Si", 0.625, 0.375, 0.2135], ["Si", 0.875, 0.125, 0.2135], ["Si", 0.625, 0.875, 0.2135], ["Si", 0.875, 0.625, 0.2135], ["Si", 0.0, 0.25, 0.1708], ["Si", 0.25, 0.0, 0.1708], ["Si", 0.0, 0.75, 0.1708], ["Si", 0.25, 0.5, 0.1708], ["Si", 0.5, 0.25, 0.1708], ["Si", 0.75, 0.0, 0.1708], ["Si", 0.5, 0.75, 0.1708], ["Si", 0.75, 0.5, 0.1708], ["Si", 0.125, 0.125, 0.1281], ["Si", 0.375, 0.375, 0.1281], ["Si", 0.125, 0.625, 0.1281], ["Si", 0.375, 0.875, 0.1281], ["Si", 0.625, 0.125, 0.1281], ["Si", 0.875, 0.375, 0.1281], ["Si", 0.625, 0.625, 0.1281], ["Si", 0.875, 0.875, 0.1281], ["Si", 0.0015, 0.0008, 0.0834], ["Si", 0.2471, 0.2527, 0.085], ["Si", 0.9997, 0.5007, 0.0856], ["Si", 0.2522, 0.7511, 0.0848], ["Si", 0.5005, 0.9993, 0.0861], ["Si", 0.7555, 0.2444, 0.086], ["Si", 0.4984, 0.5024, 0.0851], ["Si", 0.7509, 0.7484, 0.0847], ["Si", 0.1249, 0.3802, 0.0416], ["Si", 0.3752, 0.1273, 0.0442], ["Si", 0.1309, 0.878, 0.0408], ["Si", 0.3773, 0.6278, 0.0403], ["Si", 0.6262, 0.3714, 0.0469], ["Si", 0.8796, 0.1265, 0.0389], ["Si", 0.6251, 0.8738, 0.0426], ["Si", 0.876, 0.6237, 0.0415], ["Si", 0.9774, 0.2843, 0.9981], ["Si", 0.2759, 0.9903, 0.9992], ["Si", 0.0304, 0.7273, 0.0007], ["Si", 0.2351, 0.52, 0.9982], ["Si", 0.5273, 0.2271, 0.005], ["Si", 0.7307, 0.0162, 0.0002], ["Si", 0.4792, 0.7764, 0.9977], ["Si", 0.7567, 0.4764, 0.0026], ["La", 0.6631, 0.0726, 0.7049], ["La", 0.3092, 0.3237, 0.7282], ["O", 0.891, 0.2284, 0.574], ["O", 0.1536, 0.1129, 0.556], ["O", 0.3785, 0.3765, 0.4401], ["O", 0.8657, 0.3831, 0.985], ["O", 0.4892, 0.2754, 0.9572], ["O", 0.2009, 0.7117, 0.466], ["O", 0.0359, 0.2623, 0.9521], ["O", 0.6721, 0.0525, 0.8106], ["O", 0.0849, 0.7264, 0.6273], ["La", 0.7815, 0.0429, 0.8808], ["O", 0.353, 0.9355, 0.6176], ["La", 0.0813, 0.1174, 0.8348], ["O", 0.6069, 0.5644, 0.8568], ["O", 0.6782, 0.5287, 0.9634], ["La", 0.4719, 0.5631, 0.8015], ["O", 0.8735, 0.8854, 0.4412], ["O", 0.544, 0.5132, 0.4727], ["O", 0.7895, 0.8234, 0.8805], ["O", 0.8302, 0.2164, 0.7129], ["O", 0.4017, 0.2832, 0.5847], ["La", 0.7683, 0.8271, 0.6068], ["O", 0.6784, 0.5216, 0.7577], ["O", 0.7065, 0.2713, 0.9109], ["La", 0.443, 0.191, 0.8205], ["O", 0.1108, 0.3256, 0.8675], ["La", 0.7616, 0.7322, 0.9436], ["Si", 0.339, 0.9806, 0.6668], ["O", 0.3766, 0.8827, 0.9842], ["Si", 0.5909, 0.9325, 0.7969], ["Si", 0.8146, 0.114, 0.5934], ["La", 0.7483, 0.7393, 0.7195], ["O", 0.5683, 0.4899, 0.5624], ["O", 0.406, 0.6453, 0.6347], ["La", 0.0174, 0.8165, 0.8859], ["O", 0.6835, 0.8779, 0.6691], ["O", 0.8557, 0.9469, 0.7361], ["La", 0.3851, 0.9485, 0.899], ["Si", 0.5631, 0.2407, 0.9121], ["O", 0.2935, 0.4157, 0.6568], ["O", 0.5264, 0.7365, 0.9508], ["O", 0.3587, 0.6373, 0.8682], ["O", 0.2079, 0.8417, 0.5472], ["O", 0.5847, 0.2928, 0.7481], ["O", 0.9725, 0.7858, 0.9588], ["La", 0.2431, 0.6223, 0.6806], ["O", 0.4613, 0.9748, 0.5405], ["O", 0.2071, 0.0549, 0.6668], ["O", 0.9437, 0.9229, 0.8181], ["O", 0.7623, 0.9584, 0.9552], ["Si", 0.9519, 0.8792, 0.7698], ["O", 0.2375, 0.2189, 0.4741], ["La", 0.1174, 0.6284, 0.5269], ["O", 0.72, 0.1672, 0.6302], ["Si", 0.9681, 0.6323, 0.6212], ["Si", 0.2527, 0.7074, 0.8414], ["O", 0.7379, 0.1616, 0.4702], ["O", 0.9159, 0.7333, 0.7652], ["O", 0.6247, 0.1207, 0.9922], ["La", 0.2691, 0.0017, 0.5012], ["O", 0.3612, 0.8747, 0.4365], ["O", 0.6612, 0.4246, 0.6794], ["O", 0.089, 0.9249, 0.7542], ["La", 0.1126, 0.4555, 0.8046], ["O", 0.6496, 0.7945, 0.7911], ["O", 0.6331, 0.7637, 0.556], ["O", 0.3273, 0.861, 0.697], ["O", 0.0315, 0.2481, 0.7722], ["O", 0.2954, 0.4622, 0.9558], ["O", 0.349, 0.386, 0.7986], ["O", 0.3186, 0.5884, 0.5432], ["O", 0.1508, 0.3909, 0.5401], ["O", 0.704, 0.7526, 0.4711], ["O", 0.2918, 0.1194, 0.8678], ["O", 0.453, 0.0798, 0.6716], ["La", 0.3101, 0.9177, 0.7676], ["O", 0.2945, 0.1319, 0.7715], ["La", 0.1228, 0.9469, 0.6026], ["O", 0.5428, 0.099, 0.8973], ["O", 0.9072, 0.6626, 0.574], ["La", 0.4911, 0.4572, 0.6295], ["La", 0.2356, 0.2619, 0.9226], ["O", 0.4635, 0.4897, 0.721], ["La", 0.4128, 0.7599, 0.5724], ["O", 0.3033, 0.7038, 0.7927], ["La", 0.9024, 0.3806, 0.8963], ["La", 0.5025, 0.1005, 0.596], ["La", 0.0243, 0.1121, 0.7141], ["La", 0.702, 0.5896, 0.5206], ["O", 0.0011, 0.0186, 0.8918], ["O", 0.9803, 0.5292, 0.4793], ["O", 0.0143, 0.4911, 0.6255], ["La", 0.791, 0.6486, 0.8317], ["O", 0.8746, 0.3497, 0.4449], ["O", 0.252, 0.0545, 0.9539], ["O", 0.0352, 0.2483, 0.6595], ["O", 0.898, 0.4568, 0.8197], ["O", 0.1318, 0.6242, 0.9848], ["Si", 0.601, 0.4296, 0.7264], ["La", 0.6497, 0.9692, 0.4976], ["La", 0.0304, 0.2392, 0.5103], ["O", 0.5319, 0.9661, 0.7509], ["O", 0.8725, 0.594, 0.8982], ["La", 0.3874, 0.4078, 0.5222], ["O", 0.8783, 0.2066, 0.8463], ["O", 0.9055, 0.0046, 0.6112], ["La", 0.8558, 0.3445, 0.6523], ["O", 0.4684, 0.9338, 0.8277], ["O", 0.0481, 0.0391, 0.4696], ["O", 0.119, 0.6428, 0.8449], ["O", 0.4869, 0.053, 0.4627], ["O", 0.7171, 0.0377, 0.5637], ["La", 0.8147, 0.289, 0.7852], ["O", 0.1842, 0.4898, 0.7343], ["La", 0.4908, 0.5323, 0.9175], ["O", 0.2311, 0.85, 0.8566], ["O", 0.4769, 0.3276, 0.8817], ["O", 0.8557, 0.6646, 0.6545], ["La", 0.1724, 0.3086, 0.6086]]}, "definitions": "The barrier for holes is the channel's valence edge less the insulator's, and that for electrons is the insulator's conduction edge less the channel's. By our own rule, the glass's valence edge passes over one filled level for every 20 anions, which in oxides usually puts it 0.2 to 0.7 eV under the highest, and with nitrogen can put it further. Its conduction edge passes over up to as many empty levels that are spread over fewer than ten atoms.", "run_times": ["r²SCAN and HSE06 on the channel's crystal in our DFT code (8 atoms): 26 s on 16 vCPUs (Intel Xeon).", "melt, quench and vibrations of the glass with PET-MAD, 6 runs (91 atoms): 763 to 1,144 s each on 4 vCPUs (Intel Xeon).", "r²SCAN relaxation of the glass in our DFT code, 6 runs (91 atoms): 180 to 575 s each on 16 vCPUs (AMD EPYC, Intel Xeon).", "levels of the glass in our DFT code, once with HSE06 and twice with dielectric-dependent PBE0, 6 runs (91 atoms): 192 to 446 s each on 16 vCPUs (AMD EPYC, Intel Xeon).", "melt and quench of the insulator on the channel with PET-MAD, 10 runs (208 atoms): 545 to 1,108 s each on 16 vCPUs (AMD EPYC, Intel Xeon).", "r²SCAN relaxation of the stack in our DFT code, 10 runs (208 atoms): 118 to 236 s each on 16 vCPUs (AMD EPYC, Intel Xeon)."]}